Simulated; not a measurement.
{"material": "amorphous SiO₂/largely crystalline HfO₂ with an oxide layer of 75% Nd and 25% Sr", "family": "dipole layers between amorphous silica and largely crystalline hafnia", "design": {"dopant": "Nd", "codopant": "Sr", "share": 25}, "added_cations_1e14_per_cm2": {"Nd": 5.44, "Sr": 1.81}, "method": "Learned potentials made this structure. NEP89 quenched the two films, and PET-MAD relaxed them, and then, with every mass set to 25 u, melted the middle of the stack at 5000 K, held it at 3200 K for 4.5 ps, cooled it to 1400 K in 9 ps and then to 100 K, and relaxed it. r²SCAN in our DFT code at 500 eV (PAW, Γ point, dipole correction) then relaxed it for up to 12 steps, towards 0.12 eV/Å. Atoms tagged 0 stayed where the potentials put them, and those tagged 2 moved as one body. The undoped stacks' and crystalline oxides' values were calculated beforehand in our DFT code, with the same PAW files. A threshold shift is the vacuum step of a blank, which is the same stack with a layer of HfO₂, less this stack's. The learned potential is poor for open 4f shells, so it melted La in place of Nd, and only the DFT relaxation tells the two apart. There Nd is trivalent, with its 4f electrons held in the core, so their levels are left out of the gap.", "check_against_measurements": "This method missed its check: for six elements, differences between mean shifts were 0.32 V off, where 0.25 was allowed and predicting no change gives 0.44. That supports a large change's direction, and not its size. The other quantities are unchecked. No measured shift was compared for Nd. Measured with Sr alone, in other stacks: the most negative of five caps of unknown dose (Kirsch et al., Applied Physics Letters, 2008), whose shifts were 0.25 to 0.6 V in size (Sivasubramani et al., VLSI Symposium 2007).", "limits": "There is no silicon channel, gate metal or fixed charge, and the layer was put at the interface by hand. The potentials have no explicit long-range electrostatics. PET-MAD's energies favour large dipoles more than r²SCAN's do, so it probably exaggerates differences between layers. The slab's free faces can set its gap. The melt's height is fixed by an assumed volume for each oxide, which the added thickness mostly repeats.", "note": "This is one small glass. Its step scatters from glass to glass by 0.6 to 1.2 V, depending on the layer, so only the mean of many is a prediction. A state's shares are as our DFT code divides it among the atoms, and another division would give other shares.", "caution": "Some of these results are doubtful; see the notes after them.", "zero_of_the_shifts": "The blank only adds HfO₂ to HfO₂, which should shift nothing, yet its vacuum step lies 0.26 ± 0.05 V from that of the stack with no layer, for an unknown cause. So the zero of these shifts is unsure by about that much, and those from the blank were mostly more negative than the measured ones.", "threshold_shift_of_all_cells_V": {"mean": -0.916, "standard_error": 0.079, "cells": 127, "mean_from_the_stack_with_no_layer": -0.652}, "r2SCAN": {"vacuum_step_hafnia_less_silica_eV": -0.522, "slab_gap_eV": 3.92, "highest_filled_state_shares": {"O": 0.95, "Si": 0.0, "Hf": 0.02, "Nd": 0.03, "Sr": 0.0}, "lowest_empty_state_shares": {"O": 0.65, "Si": 0.3, "Hf": 0.01, "Nd": 0.03, "Sr": 0.01}, "threshold_shift_V": -0.866, "largest_force_left_eV_per_angstrom": 0.116, "dopants": {"Nd": {"effective_coordination_number": 5.53, "oxygen_bond_angstrom": 2.406, "share_of_its_oxygens_on_Si": 0.46, "share_of_its_oxygens_on_Hf": 0.54}, "Sr": {"effective_coordination_number": 4.85, "oxygen_bond_angstrom": 2.494, "share_of_its_oxygens_on_Si": 0.58, "share_of_its_oxygens_on_Hf": 0.42}}, "Si_O_Si_bridges": 43, "oxygens_on_one_Si": 10, "O_O_bonds": 0}, "structure_from_the_learned_potentials": {"cell_angstrom": [10.5, 10.5, 29.0], "elements": "O O O Si O O Si Si O O O O O O Si O O Si Si O O O Si O O Si Si Si Si O O O Si Si O O O O O O O O O Si O Si O O O O O O Si Si Si O Si O Si O Si O O Si O Si Si O O O O O O O Hf O O O Hf O O O Hf O O O O Hf Hf Hf O Hf Hf Hf O Hf Hf O Hf O Hf Hf O O O Hf Hf O O O O O Hf O O O Hf O O O Hf Hf O Hf O Hf Hf O O O O O O O O O Hf O O O O O O O Nd O O O O O Nd O O O O Nd Nd Nd O Sr O Sr Nd", "tags": "0010101110110011100001100000111101010111100011001100110001111111000011002121222112111212221121211121112122122111121222122221211111122211222212121111111111111111111", "positions_angstrom": [[1.993, 1.491, 8.746], [4.124, 2.274, 7.35], [2.829, 7.896, 11.794], [9.264, 4.665, 5.825], [8.68, 9.287, 10.098], [5.684, 2.677, 5.318], [4.459, 9.327, 9.292], [3.94, 4.086, 11.029], [7.519, 1.034, 9.862], [8.797, 4.752, 7.38], [9.145, 7.258, 11.785], [1.754, 6.202, 9.817], [2.145, 7.383, 7.81], [10.11, 0.345, 8.502], [6.881, 4.584, 11.108], [4.407, 7.598, 14.069], [3.6, 3.439, 9.6], [0.971, 0.713, 7.739], [4.201, 2.12, 5.744], [4.209, 0.537, 5.382], [8.827, 8.846, 5.835], [1.747, 7.889, 14.179], [8.581, 0.032, 9.081], [0.707, 1.694, 6.456], [6.186, 9.282, 5.814], [2.077, 8.446, 6.577], [9.853, 7.606, 6.145], [4.667, 9.713, 6.202], [6.45, 0.344, 10.936], [6.906, 5.974, 11.954], [0.306, 3.626, 11.647], [6.918, 4.616, 9.443], [0.854, 7.152, 8.774], [9.412, 3.032, 11.006], [7.365, 2.613, 7.449], [5.474, 3.874, 11.535], [4.688, 10.034, 7.791], [5.831, 9.542, 10.159], [1.5, 4.312, 14.09], [0.444, 8.208, 10.001], [3.195, 10.035, 9.933], [10.065, 7.369, 7.771], [2.804, 2.816, 5.171], [7.881, 3.848, 8.367], [7.409, 10.468, 12.249], [8.971, 0.394, 12.565], [1.689, 9.894, 7.182], [1.978, 3.761, 7.448], [9.505, 1.48, 11.465], [3.858, 5.676, 11.124], [3.549, 8.567, 5.902], [7.71, 10.076, 7.838], [3.092, 6.958, 10.492], [1.408, 3.315, 12.854], [2.926, 2.761, 8.317], [8.186, 3.61, 5.152], [1.425, 3.113, 6.062], [4.121, 7.706, 9.461], [9.754, 8.55, 11.045], [9.065, 0.821, 14.094], [8.065, 6.754, 12.921], [8.099, 3.7, 11.705], [5.221, 1.175, 11.518], [3.096, 8.251, 13.391], [9.304, 6.249, 5.409], [7.235, 2.443, 5.827], [7.643, 9.903, 6.228], [7.726, 0.898, 5.536], [9.119, 3.265, 9.409], [2.94, 3.369, 12.082], [0.268, 4.088, 5.492], [0.856, 7.983, 5.593], [8.276, 4.791, 23.795], [9.442, 8.292, 20.198], [1.732, 3.038, 23.419], [0.29, 1.491, 16.346], [8.273, 1.292, 23.791], [0.26, 10.04, 22.034], [9.646, 8.289, 22.32], [4.034, 2.981, 17.973], [1.722, 8.283, 19.793], [0.258, 3.041, 22.032], [5.364, 8.113, 18.388], [10.102, 4.821, 16.486], [9.41, 1.289, 20.205], [2.983, 10.046, 21.836], [4.016, 6.612, 18.033], [1.732, 10.04, 23.422], [1.732, 6.538, 23.415], [6.983, 6.539, 23.423], [4.105, 4.782, 20.093], [2.841, 3.062, 19.712], [4.398, 8.291, 22.318], [2.938, 10.077, 19.647], [3.026, 8.291, 23.788], [8.221, 10.068, 19.762], [8.028, 6.699, 19.772], [9.469, 10.04, 18.21], [6.979, 3.039, 23.42], [1.328, 6.395, 18.076], [7.934, 2.838, 19.682], [0.029, 4.737, 18.476], [0.583, 1.29, 23.848], [6.949, 8.508, 19.599], [3.026, 4.789, 23.786], [9.646, 1.29, 22.32], [0.289, 1.224, 18.378], [5.835, 8.293, 23.848], [5.508, 3.038, 22.03], [4.196, 8.226, 20.178], [9.295, 6.644, 18.288], [10.451, 8.022, 16.33], [5.444, 1.412, 17.796], [2.985, 6.541, 21.832], [6.454, 3.41, 18.504], [5.511, 6.541, 22.033], [4.394, 1.289, 22.32], [0.585, 4.792, 23.845], [4.544, 10.017, 18.283], [8.234, 10.04, 21.837], [6.981, 10.04, 23.42], [9.644, 4.79, 22.32], [8.276, 8.29, 23.793], [5.145, 4.829, 17.617], [0.585, 8.287, 23.846], [2.734, 6.459, 19.691], [0.257, 8.323, 18.32], [6.502, 6.23, 18.581], [6.247, 8.396, 16.57], [1.679, 1.27, 19.86], [6.457, 5.017, 16.115], [8.233, 6.54, 21.837], [0.261, 6.539, 22.026], [5.834, 4.789, 23.845], [6.922, 1.027, 19.376], [1.509, 4.778, 20.002], [4.397, 4.789, 22.316], [5.832, 1.289, 23.846], [2.979, 3.035, 21.833], [3.025, 1.291, 23.796], [4.146, 1.353, 20.167], [8.23, 3.043, 21.836], [9.01, 4.757, 20.061], [5.512, 10.041, 22.027], [8.761, 2.592, 15.835], [3.385, 9.858, 13.533], [1.457, 1.792, 13.392], [1.549, 10.045, 18.001], [3.697, 4.729, 16.004], [1.403, 3.123, 18.115], [8.19, 6.694, 16.081], [6.985, 1.329, 16.514], [7.359, 7.885, 13.857], [9.287, 2.866, 18.208], [4.339, 1.105, 16.058], [2.604, 2.593, 15.96], [1.493, 6.124, 15.643], [5.75, 9.647, 14.784], [10.053, 9.637, 12.266], [5.192, 5.39, 14.1], [8.665, 5.714, 13.987], [0.561, 9.97, 14.903], [2.98, 0.735, 11.725]]}, "structure_after_r2SCAN": {"cell_angstrom": [10.5, 10.5, 29.0], "elements": "O O O Si O O Si Si O O O O O O Si O O Si Si O O O Si O O Si Si Si Si O O O Si Si O O O O O O O O O Si O Si O O O O O O Si Si Si O Si O Si O Si O O Si O Si Si O O O O O O O Hf O O O Hf O O O Hf O O O O Hf Hf Hf O Hf Hf Hf O Hf Hf O Hf O Hf Hf O O O Hf Hf O O O O O Hf O O O Hf O O O Hf Hf O Hf O Hf Hf O O O O O O O O O Hf O O O O O O O Nd O O O O O Nd O O O O Nd Nd Nd O Sr O Sr Nd", "tags": "0010101110110011100001100000111101010111100011001100110001111111000011002121222112111212221121211121112122122111121222122221211111122211222212121111111111111111111", "positions_angstrom": [[1.993, 1.491, 8.746], [4.124, 2.274, 7.35], [2.785, 7.82, 11.75], [9.264, 4.665, 5.825], [8.665, 9.266, 10.043], [5.684, 2.677, 5.318], [4.413, 9.273, 9.267], [3.965, 4.02, 10.984], [7.494, 1.032, 9.798], [8.797, 4.752, 7.38], [9.179, 7.151, 11.552], [1.719, 6.166, 9.794], [2.145, 7.383, 7.81], [10.11, 0.345, 8.502], [6.911, 4.523, 11.098], [4.578, 7.469, 13.841], [3.665, 3.478, 9.524], [0.971, 0.713, 7.739], [4.201, 2.12, 5.744], [4.209, 0.537, 5.382], [8.827, 8.846, 5.835], [1.932, 7.837, 14.194], [8.589, 0.036, 9.064], [0.707, 1.694, 6.456], [6.186, 9.282, 5.814], [2.077, 8.446, 6.577], [9.853, 7.606, 6.145], [4.667, 9.713, 6.202], [6.406, 0.345, 10.832], [6.967, 5.901, 11.937], [0.326, 3.501, 11.449], [6.925, 4.603, 9.441], [0.854, 7.152, 8.774], [9.397, 2.928, 10.908], [7.365, 2.613, 7.449], [5.488, 3.852, 11.524], [4.688, 10.034, 7.791], [5.78, 9.511, 10.135], [1.375, 4.076, 13.902], [0.49, 8.262, 9.942], [3.119, 9.939, 9.878], [10.065, 7.369, 7.771], [2.804, 2.816, 5.171], [7.881, 3.848, 8.367], [7.327, 10.437, 12.156], [8.91, 0.312, 12.44], [1.689, 9.894, 7.182], [1.978, 3.761, 7.448], [9.481, 1.365, 11.328], [3.813, 5.603, 11.133], [3.549, 8.567, 5.902], [7.71, 10.076, 7.838], [3.08, 6.894, 10.462], [1.387, 3.122, 12.647], [2.926, 2.761, 8.317], [8.186, 3.61, 5.152], [1.425, 3.113, 6.062], [4.129, 7.633, 9.438], [9.757, 8.514, 10.948], [8.984, 0.781, 13.94], [8.18, 6.717, 12.786], [8.106, 3.584, 11.66], [5.216, 1.265, 11.334], [3.237, 8.162, 13.312], [9.304, 6.249, 5.409], [7.235, 2.443, 5.827], [7.643, 9.903, 6.228], [7.726, 0.898, 5.536], [9.114, 3.22, 9.337], [2.957, 3.234, 11.979], [0.268, 4.088, 5.492], [0.856, 7.983, 5.593], [8.078, 4.494, 23.376], [9.263, 8.005, 19.781], [1.534, 2.741, 23.0], [0.157, 1.3, 16.017], [8.076, 0.994, 23.372], [0.063, 9.742, 21.615], [9.449, 7.991, 21.902], [3.846, 2.736, 17.6], [1.532, 7.98, 19.392], [0.061, 2.743, 21.613], [5.209, 7.844, 18.003], [9.851, 4.484, 16.146], [9.213, 0.979, 19.8], [2.786, 9.749, 21.417], [3.869, 6.354, 17.646], [1.535, 9.742, 23.002], [1.535, 6.24, 22.996], [6.786, 6.241, 23.004], [3.935, 4.498, 19.682], [2.662, 2.778, 19.316], [4.201, 7.994, 21.899], [2.76, 9.774, 19.222], [2.829, 7.994, 23.368], [8.023, 9.769, 19.345], [7.837, 6.402, 19.377], [9.283, 9.747, 17.797], [6.782, 2.741, 23.001], [1.153, 6.098, 17.64], [7.729, 2.524, 19.284], [-0.155, 4.446, 18.11], [0.386, 0.992, 23.428], [6.755, 8.198, 19.268], [2.829, 4.491, 23.367], [9.449, 0.992, 21.901], [0.109, 0.926, 18.008], [5.638, 7.995, 23.429], [5.311, 2.74, 21.611], [4.001, 7.953, 19.769], [9.121, 6.355, 17.91], [10.193, 7.731, 15.963], [5.226, 1.146, 17.393], [2.788, 6.243, 21.413], [6.3, 3.089, 18.034], [5.313, 6.243, 21.614], [4.196, 0.991, 21.901], [0.388, 4.494, 23.426], [4.351, 9.728, 17.856], [8.037, 9.742, 21.418], [6.784, 9.742, 23.001], [9.447, 4.492, 21.901], [8.079, 7.992, 23.374], [4.969, 4.562, 17.217], [0.388, 7.989, 23.427], [2.568, 6.177, 19.268], [0.057, 8.021, 17.962], [6.338, 5.935, 18.174], [6.251, 8.172, 16.31], [1.509, 0.964, 19.459], [6.315, 4.749, 15.711], [8.036, 6.242, 21.418], [0.063, 6.241, 21.607], [5.637, 4.492, 23.426], [6.742, 0.726, 18.942], [1.33, 4.52, 19.616], [4.2, 4.492, 21.897], [5.635, 0.991, 23.427], [2.782, 2.737, 21.414], [2.828, 0.993, 23.377], [3.974, 1.062, 19.735], [8.033, 2.745, 21.417], [8.817, 4.452, 19.655], [5.315, 9.743, 21.608], [8.582, 2.393, 15.583], [3.647, 9.75, 13.35], [1.439, 1.588, 13.131], [1.353, 9.733, 17.585], [3.495, 4.529, 15.687], [1.22, 2.85, 17.767], [7.984, 6.491, 15.807], [6.76, 0.918, 16.066], [7.516, 7.873, 13.701], [9.109, 2.545, 17.852], [4.134, 0.937, 15.687], [2.402, 2.442, 15.674], [1.087, 5.942, 15.258], [5.863, 9.586, 14.578], [9.977, 9.54, 12.223], [4.925, 5.179, 13.834], [8.935, 5.735, 13.807], [0.425, 9.731, 14.772], [3.089, 0.635, 11.692]]}, "notes_on_the_results": {"known_limit": "Where our DFT code holds a lanthanide's 4f shell in the core, it uses pslibrary's PAW files with an added f projector. That projector was set by agreement with VASP, so a repeat in VASP isn't wholly independent. "}, "run_times": ["melt and quench of 2 cells with the learned potential PET-MAD, 64 runs (163 atoms): 2,033 to 6,012 s each on 4 vCPUs (AMD EPYC, Intel Xeon).", "r²SCAN relaxation in our DFT code, 127 runs (163 atoms): 137 to 803 s each on 16 vCPUs (AMD EPYC, Intel Xeon).", "HSE06 single point in our DFT code, 4 runs (163 atoms): 498 to 912 s each on 16 vCPUs (AMD EPYC, Intel Xeon)."]}